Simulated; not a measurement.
{"film": "amorphous ZnSnO₃", "guest": "Sb", "method": "Plane-wave PAW DFT in our DFT code, at Γ, in fixed periodic cells with one added atom of the guest. Many starts were proposed by a learned potential, and r²SCAN found every structure here, with a cutoff of 330 eV, coarse grids and a held total spin. Energies are single points at those structures, with a free spin and the program's search for lower electronic states, in r²SCAN, r²SCAN+rVV10 and PBEsol at 570 eV, and in HSE06 and DD-PBE0 at 510 eV. (The cutoffs are smooth, and the program's warnings quote their upper ends, 10% higher.) Another method may prefer another site, spin or path than r²SCAN's. DD-PBE0 is PBE0 with 1/ε∞ of exact exchange, here 0.24. A full shell with a wide gap was tested for a magnetic state only in r²SCAN. There is no spin–orbit coupling, and no thermal or zero-point term. A cell's highest filled and lowest empty Kohn–Sham levels are given where they lie at the guest, shifted for its images, which can put them outside the gap.", "cells": "The film is modelled by 6 periodic cells, with no surface, which were chosen from 8 for a low energy and a wide gap. First the learned potential PET-MAD-S 1.6 quenched them from the melt at a median rate of about 60 K/ps, with springs to keep hot anions from pairing. r²SCAN, in an earlier build of our DFT code, then aged each by keeping whichever of over 100 local disturbances lowered it, and r²SCAN+rVV10 relaxed it to zero stress. This record uses 2 of them.", "check_against_measurements": "We found no measured energy of solution or charge level to check these against. Ten ions' bonds in silica, two silicate glasses and As₂Se₃ were a mean of 3.7% from those in X-ray absorption, and mostly too long, which missed our mark of 3%. The measured ions have compensating charges nearby, which these lack, and six are in a glass of another composition.", "known_errors": "Cells scatter by a median 0.14 eV, and in 10 trials another seed's first search moved the stablest energy by a mean of 0.15 eV (each about 6% of a typical one), and at worst by 0.65 eV. In cells four times as large, 9 energies at charge +1 moved by a mean of 0.02 eV (about 1%), 16 at +2 by 0.10 eV (2%), and 10 at higher charges by 0.25 eV (5%), and at worst by 0.53 eV. About a tenth of charged sites have a potential that is centred away from the guest, and can be further off. VASP's r²SCAN, at the same structures, differed from 21 energies of solution by a mean of 0.04 eV (1.5%). A search twice as hard found a site over 0.1 eV lower for 16 of 81 charges, and ended that much higher for 3. Real films have rarer and deeper sites, and other defects, than a few small cells do, and their density may differ.", "film_alone": {"atoms_in_a_cell": {"O": 63, "Sn": 21, "Zn": 21}, "density_g_per_cm3": 6.42, "r²SCAN_permittivity_at_Γ_as_a_median_of_three_cells": {"static": 15.03, "optical": 4.12}, "gap_at_Γ_eV": {"r²SCAN": 1.27, "r²SCAN+rVV10": 1.23, "PBEsol": 0.72, "HSE06": 2.41, "DD-PBE0": 3.04}}, "definitions": "An energy of solution is that of moving one atom from its own crystal (rhombohedral Sb, relaxed in each semilocal method on a dense mesh), or from the vacuum, to the lowest site found in a cell. Any electrons go to or from the middle of that method's gap. A real contact sets another Fermi level, and each eV higher adds the charge × 1 eV, so a negative energy needn't mean that the metal dissolves. A charge is the whole cell's, and needn't be the guest's oxidation state. Its images are corrected by Kumagai and Oba's scheme. Charges from −1 to +5 were tried. A learned potential relaxed over 100 starts in a cell, in its voids and its bonds, and at each charge r²SCAN relaxed the lowest few and some others. In cell 1 r²SCAN also started from low sites found there for V and Ta. In cell 2 r²SCAN also started from low sites found there for Nb, Bi and Ta. The guest replaces no atom, so a slow reaction with the film could end lower. A charge has values only if r²SCAN leaves no loose electron, hole or spin in the film in at least half of the cells, though the film's own bonds may take up or give a pair of electrons. A level under 0 or over the gap lies in a band. Two of the film's atoms count as bonded up to 0.33 Å over their covalent radii's sum, unless both are Si, Ge, B or P and they share two or more N, O or C neighbours. A bond is listed as broken or made only if their distance also changes by over 0.5 Å, and a metal's contacts with metals, Si or Ge aren't listed.", "stablest_charge_at_mid-gap": {"r²SCAN": "+5", "r²SCAN+rVV10": "+5", "PBEsol": "+5", "HSE06": "+5", "DD-PBE0": "+5"}, "its_mean_energy_of_solution_eV": {"from_its_crystal": {"r²SCAN": -2.96, "r²SCAN+rVV10": -3.33, "PBEsol": -3.47}, "from_the_free_atom": {"r²SCAN": -5.5, "r²SCAN+rVV10": -6.12, "PBEsol": -6.57, "HSE06": -6.75, "DD-PBE0": -6.85}}, "references'_moments_μB": {"the_free_atom": 3.0}, "methods_agree_on": {"the_sign_from_its_crystal": true, "the_sign_from_the_free_atom": true}, "by_charge": {"+5": {"mean_from_its_crystal_eV": {"r²SCAN": -2.96, "r²SCAN+rVV10": -3.33, "PBEsol": -3.47}, "mean_from_the_free_atom_eV": {"r²SCAN": -5.5, "r²SCAN+rVV10": -6.12, "PBEsol": -6.57, "HSE06": -6.75, "DD-PBE0": -6.85}, "r²SCAN_lowest_sites": {"cell 1": {"from_its_crystal_eV": -2.45, "charge_correction_in_that_eV": 1.91, "film's_bonds_changed": {"broken": {"Sn–O": 4, "Zn–O": 5}, "made": {"Sn–O": 5, "Zn–O": 6}}, "neighbours_Å": "O 1.87, O 1.88, O 1.90, O 1.97", "guest's_Bader_charge_e": 2.88, "cell's_moment_μB": 0, "atoms_within_3.6_Å_of_the_guest_xyz": "O -0.73 1.25 1.19; O 0.90 1.02 -1.29; O -1.31 -0.94 -1.00; O 1.04 -1.31 1.02; O 2.35 1.33 1.29; Zn -2.89 -1.38 0.17; Zn 0.39 1.03 -3.20; Sn 2.68 -0.45 2.11; O 0.13 -3.20 -1.39; Zn -1.76 1.08 2.84; Zn -0.14 3.14 1.65; Zn 0.70 3.16 -1.45"}, "cell 2": {"from_its_crystal_eV": -3.48, "charge_correction_in_that_eV": 2.0, "film's_bonds_changed": {"broken": {"Zn–O": 15, "Sn–O": 8}, "made": {"Zn–O": 16, "Sn–O": 8}}, "neighbours_Å": "O 1.97, O 1.98, O 2.01, O 2.02, O 2.05, O 2.06", "guest's_Bader_charge_e": 3.04, "cell's_moment_μB": 0, "atoms_within_3.6_Å_of_the_guest_xyz": "O 0.66 -0.55 1.78; O -1.31 -1.45 0.37; O 1.47 -1.18 -0.70; O 0.99 1.74 0.22; O -1.57 1.31 0.13; O -0.63 -0.09 -1.96; Zn -0.34 -2.38 2.00; Sn -2.08 1.45 -1.90; Zn 1.35 -1.00 -2.70; Zn 0.29 2.46 2.07; Zn 3.29 -0.95 -0.09; O -1.02 1.29 3.02; Zn -3.15 -0.83 1.09"}}}}, "charges_with_no_value": {"−1": "In r²SCAN an electron lies in the film, away from the guest, in most or all of the cells.", "0": "In r²SCAN an electron lies in the film, away from the guest, in most or all of the cells.", "+1": "In r²SCAN an electron lies in the film, away from the guest, in most or all of the cells.", "+2": "In r²SCAN an electron lies in the film, away from the guest, in most or all of the cells.", "+3": "In r²SCAN an electron lies in the film, away from the guest, in most or all of the cells.", "+4": "In r²SCAN an electron lies in the film, away from the guest, in most or all of the cells."}, "notes_on_the_results": {"doubts": ["The search found the cell lower at mid-gap at charge +4, which has no value."]}, "run_times": ["the guest's starting places, by geometry alone, 2 runs: 6 to 7 s each on 4 vCPUs (AMD EPYC 9755).", "relaxations with a learned potential, and not DFT, 28 runs (106 atoms): 5 to 22 s each on one shared H100.", "relaxations at each charge, in r²SCAN at the searches' cutoff, in our DFT code, 2 runs (106 atoms): 71 to 100 s each on one H100.", "relaxations at each charge, in r²SCAN at the searches' cutoff, in our DFT code, 6 runs (106 atoms): 25 to 282 s each on 4 vCPUs (AMD EPYC 9755).", "single points in r²SCAN, then r²SCAN+rVV10, then PBEsol, with the search for lower states, in our DFT code, 6 runs (105 to 106 atoms): 70 to 142 s each on 8 vCPUs (AMD EPYC, AMD EPYC 9755).", "single points in HSE06, then DD-PBE0, with the search for lower states, in our DFT code, 2 runs (105 atoms): 32 to 37 s each on one H200.", "relaxations of the film with the guest taken out, in r²SCAN at the searches' cutoff, in our DFT code, 2 runs (105 atoms): 392 to 469 s each on 4 vCPUs (AMD EPYC 9755).", "single points in r²SCAN, with the search for lower states, in our DFT code, 2 runs (105 atoms): 94 to 124 s each on 8 vCPUs (AMD EPYC 9755).", "single points in HSE06, then DD-PBE0, with the search for lower states, in our DFT code, 4 runs (106 atoms): 16 to 36 s each on one H100.", "the free atom in r²SCAN, in our DFT code (1 atoms): 38 s on 8 vCPUs (AMD EPYC).", "the free atom in r²SCAN+rVV10, in our DFT code (1 atoms): 64 s on 8 vCPUs (AMD EPYC).", "the free atom in PBEsol, in our DFT code (1 atoms): 25 s on 8 vCPUs (AMD EPYC).", "the free atom in HSE06, in our DFT code (1 atoms): 30 s on 8 vCPUs (AMD EPYC).", "the free atom in DD-PBE0, in our DFT code (1 atoms): 46 s on 8 vCPUs (AMD EPYC).", "the guest's own crystal, relaxed in r²SCAN, in our DFT code (2 atoms): 23 s on 8 vCPUs (AMD EPYC).", "the guest's own crystal, relaxed in r²SCAN+rVV10, in our DFT code (2 atoms): 21 s on 8 vCPUs (AMD EPYC).", "the guest's own crystal, relaxed in PBEsol, in our DFT code (2 atoms): 15 s on 8 vCPUs (AMD EPYC)."]}